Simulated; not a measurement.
{"formula": "La2Co3PdAs4", "space_group": "P-4m2", "property": "orbital make-up of the electronic states", "method": {"name": "r²SCAN, with Löwdin's projections of the states", "program": "our DFT code", "known_error": "In our tests on 61 crystals, our DFT code and VASP agreed within 0.05 eV on a centre and 1 point on a share nine times in ten, but another choice of orbitals often changes a share by 10 to 60% of itself, and typically moves a centre by 0.1 eV, or by 0.3 for an early metal's d and 0.7 for a metal's p."}, "notes": ["Our DFT code projects the states on free atoms' orbitals, made orthogonal by Löwdin's method, and our own script averages over energy, so counts and shares are approximate.", "A shell's centre is the mean energy of the middle 80% of its filled states, over all its element's atoms, and its marks are the means around their 10% and 90% points. Its count includes its share of the bonds, so a formally empty shell has one too.", "Energies are from the Fermi level, and states are counted down to −12 eV, or −17 for La 5d, As 4s and As 4p. A shell may have gaps between its marks, so its centre is a mean and needn't be a level. Weight in a distant band can pull a mark far out, and the centre too.", "Densities of states are of both spins, and are converged to about 5%, except beside narrow peaks and in dips. Those at the Fermi level are averaged over about 0.1 eV, so beside a steep edge they take in its tail.", "The rest of the states lies in shells that aren't named, such as most elements' outer s, or in no orbital, as between the atoms. Most metals' empty p shells aren't projected on, so their neighbours' counts and shares take in part of that weight.", "The d shell of La is wide enough to take in part of the neighbours' states, so its weight in the filled states and at the Fermi level can be too high.", "The f shell of La is empty in the free atom, so its count is mixed in from other states, and its weight in the filled states and at the Fermi level depends much on the projection.", "The remaining notes are on the crystal's structure and ground state.", "r²SCAN puts the magnetic metals Cr, Fe and Co too low in energy beside many of their compounds, so one that has been made can seem unstable, most of all where that element is among its competing phases.", "r²SCAN can give a metal moments that are too large, or that the real one lacks, and can choose the wrong order."], "caution": "The crystal's structure or ground state is in some doubt; see the notes after the results.", "values": {"filled_shells": {"La 5d": {"electrons_per_atom": 2.3, "centre_eV": null, "lower_mark_eV": null, "upper_mark_eV": -0.5}, "La 4f": {"electrons_per_atom": 0.2, "centre_eV": -1.89, "lower_mark_eV": -5.5, "upper_mark_eV": -0.3}, "Co 3d": {"electrons_per_atom": 7.9, "centre_eV": -1.84, "lower_mark_eV": -3.9, "upper_mark_eV": -0.7}, "Pd 4d": {"electrons_per_atom": 9.3, "centre_eV": -3.45, "lower_mark_eV": -5.1, "upper_mark_eV": -1.7}, "As 4s": {"electrons_per_atom": 1.5, "centre_eV": -11.6, "lower_mark_eV": -12.6, "upper_mark_eV": -7.5}, "As 4p": {"electrons_per_atom": 3.6, "centre_eV": -3.92, "lower_mark_eV": -6.1, "upper_mark_eV": -1.2}}, "states_at_the_fermi_level_per_eV_per_atom": 0.39, "mean_states_per_eV_per_atom_in_ranges_from_the_fermi_level": {"−1.5 to 0 eV": 1.07, "−0.3 to 0 eV": 0.51, "0 to 0.3 eV": 0.39, "0 to 1.5 eV": 0.42}, "shares_at_the_fermi_level_percent": {"Co 3d": 44, "As 4p": 20, "La 5d": 18, "Pd 4d": 5, "La 4f": 4, "As 4s": 2, "the rest": 7}, "states_at_the_fermi_level_per_eV_per_atom_of_its_element": {"La 5d": 0.36, "La 4f": 0.082, "Co 3d": 0.57, "Pd 4d": 0.19, "As 4s": 0.024, "As 4p": 0.19}}, "structure": {"cell": {"a": 4.262, "c": 9.615}, "sites": [["La", "2g", 0, 0.5, 0.2578], ["Co", "1a", 0, 0, 0], ["Co", "2g", 0, 0.5, 0.6055], ["Pd", "1b", 0.5, 0.5, 0], ["As", "1c", 0.5, 0.5, 0.5], ["As", "1d", 0, 0, 0.5], ["As", "2g", 0, 0.5, 0.8531]], "relaxed_in": "r²SCAN", "starting_structure": "a calculated one from the Alexandria database"}, "ground_state": {"method": "r²SCAN", "program": "our DFT code", "energy_above_hull_meV_per_atom": 40, "magnetic_order": "antiferromagnetic", "kind_of_order_is_decided_in_this_method": false}, "notes_on_the_results": {"notes": ["Part of La 5d lies far down, among the s bands, which pull its lower mark down to −9.6 eV, and can pull its centre too, which comes out at −3.09 eV, so neither is given as a value.", "Within 1.5 eV of the Fermi level the density of states, per eV and atom and averaged over about 0.1 eV, is highest (1.81) at −1.40 eV. It stays above half of that from −2.23 to −0.63 eV, which reaches beyond those 1.5 eV. Within 1.5 eV of the Fermi level it is lowest (0.23) at +0.75 eV.", "The remaining notes are on the crystal's structure and ground state.", "The magnetic order is undecided, since the lowest states are too close to rank with confidence."]}, "run_times": {"this_property": ["Our DFT code, r²SCAN single point with density of states (20 atoms, 6×6×6 k-mesh, 12×12×12 k-mesh for the density of states, spin-polarised): 6.5 min on 16 vCPUs (AMD EPYC)."]}}